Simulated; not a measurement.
{"formula": "BaSrNiO4", "space_group": "I4mm", "property": "optical response and colour of a metal", "method": {"name": "r²SCAN+U (U = 2.4 eV on Ni)", "program": "dft", "known_error": "In our tests on 21 metals, its reflectance near 633 nm missed the measured one by 4 percentage points in the median, but by 19 to 28 in copper, TiN and AuAl₂, and in an earlier test by 38 in VN."}, "notes": ["The spectrum is that of independent particles, without local fields or spin–orbit coupling. The free electrons' damping isn't calculated, but taken as 0.1 eV. The transitions between bands are smeared by 0.1 eV, and their lifetimes, which would smooth peaks and dips, are left out.", "A reflectance is a flat surface's at normal incidence, and the colour is that of its mirror reflection in daylight. They and ε are means over polarisations. The film is free-standing and has that mean ε, and the sunlight is AM1.5G. The sphere is far smaller than the wavelength, and a value for a range is a mean over photon energy.", "These are the figures of the magnetic order that is given, and can change much with that order. The plasma energy and colour can be far off if the moments are false.", "The lowest plasmon is taken as the first energy at which ε₁ rises through zero with an ε₂ under 2, or under 5 if that zero is sharp.", "The remaining notes are on the crystal's structure and ground state.", "r²SCAN+U can choose the wrong magnetic order, or give one to a crystal that really has none."], "caution": "The crystal's structure or ground state is in some doubt; see the notes after the results.", "structure": {"cell": {"a": 3.913, "c": 12.684}, "sites": [["Ba", "2a", 0, 0, 0], ["Sr", "2a", 0, 0, 0.2814], ["Ni", "2a", 0, 0, 0.6445], ["O", "2a", 0, 0, 0.4912], ["O", "2a", 0, 0, 0.7951], ["O", "4b", 0, 0.5, 0.1503]], "relaxed_in": "r²SCAN+U (U = 2.4 eV on Ni)", "starting_structure": "a calculated one from the Alexandria database"}, "values": {"unscreened_plasma_energy_of_free_electrons_eV": 2.06, "least_unscreened_plasma_energy_over_polarisations_eV": 1.24, "polarisation_of_plasmon_and_onset": "across c", "lowest_plasmon_eV": null, "interband_onset_eV": null, "reflectance_percent": {"450 nm": 19, "550 nm": 20, "633 nm": 21, "650 nm": 22}, "permittivity_at_633_nm": {"ε1": 2.5, "ε2": 3.6}, "interband_ε2": {"0.5 eV": 11, "0.75 eV": 5.2, "1 eV": 4.2, "1.25 eV": 4.9, "1.5 eV": 5.3, "2 eV": 3.6, "3 eV": 2.8, "5 eV": 0.78}, "colour_CIELAB": {"L*": 53, "a*": -1, "b*": 3, "C*": 3}, "sunlight_absorbed_by_an_opaque_piece_percent": 71, "daylight_through_a_10_nm_film_percent": 67, "width_of_hyperbolic_range_eV": 0.06, "absorption_of_a_small_sphere_in_water_um2_per_um3": {"400 to 700 nm": 22, "700 to 1350 nm": 16}, "mean_interband_ε2_from_800_to_2500_nm": 5.4}, "ground_state": {"method": "r²SCAN+U", "program": "dft", "energy_above_hull_meV_per_atom": 96, "magnetic_order": "ferrimagnetic"}, "notes_on_the_results": {"notes": ["The free electrons' plasma energy is 2.06 eV (2.4 across c and 1.2 along c). The plasmon is given for light polarised across c, where the crystal conducts best. That polarisation's ε₁ first rises through zero at 1.19 eV, but with an ε₂ of 5.3 that is too damped to count as a plasmon. That polarisation has no plasmon up to 24 eV. By axis, the lowest plasmons are: none under 8 eV (a zero at 1.19 eV is too damped) across c and 5.65 eV (a zero at 0.33 eV is too damped) along c.", "Up to 8 eV, the mean ε₂ of the transitions between bands has local peaks of 5.5 at 1.4 eV, 2.8 at 5.5 eV and 3.0 at 7.0 eV. For light polarised across c, the ε₂ of the transitions between bands is already over 1 at 0.3 eV, the lowest energy that is looked at, so no onset is given. But it falls under 1 higher up. Counting only energies below 5 eV, it stays there longest from 3.47 eV, and that stretch ends at 5.27 eV.", "Between 0.5 and 5 eV, a small sphere of it in water absorbs with its most prominent peak at 3.24 eV, where its cross-section for each volume is 32 μm² per μm³ and ε is 0.36 + 2.3i for the polarisation that absorbs most. The sphere's plasmon needs ε₁ near −3.5 and a small ε₂.", "From 0.85 eV to 0.91 eV the crystal is hyperbolic: ε₁ is negative for one polarisation and positive for another, and in both larger in size than ε₂. The loss matters least at 0.89 eV, where ε is −5.6 + 5.1i across c and 5.0 + 4.6i along c. Its lower end is set by the positive ε₁, and just beyond it ε is 4.7 + 4.8i along c. Its upper end is set by the negative ε₁, and just beyond it ε is −4.8 + 4.8i across c.", "The remaining notes are on the crystal's structure and ground state.", "The crystal comes out as a metal with its U, which suits insulators: a U favours moments, and an order of charges or orbitals that would open a gap can be missed."]}, "run_times": {"this_property": ["r²SCAN+U single point with independent-particle optics (7 atoms, 972 k-points, 486-point k-mesh for the optics, 79 bands, k·p interpolation between the k-points, spin-polarised): 89 s on 4 vCPUs (AMD EPYC)."]}}